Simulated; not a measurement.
{"formula": "Ca3Fe2N4", "space_group": "Imm2", "property": "electronic permittivity and Born charges", "method": {"name": "HSE06 perturbation theory, with the ions held, on the structure from r²SCAN, in its magnetic order and averaged over that order's domains", "program": "dft", "known_error": "In our tests of HSE06 on 15 magnetic insulators, beside four in which it gave no value or didn't finish, the electronic permittivity was typically 6% from the measured one, and no crystal's mean error was much over 10%, except in two compounds of Eu, whose values were 20 and 51% too high."}, "notes": ["The indices and the reflectance, at normal incidence, hold well below the gap and above the vibrations, and the polarisability is by Clausius and Mossotti's relation. A single permittivity is a mean over directions, and the single index and the reflectance follow from the mean electronic permittivity. The principal indices are listed lowest first, and the birefringence is their spread.", "Tensors have x along a and y in the plane of a and b, and a Born tensor is that of the atom at its site's listed position, with a row for each direction of the field. An element's sites are numbered in the structure's order.", "The structure's stability wasn't tested in HSE06.", "The remaining notes are on the crystal's structure and ground state.", "r²SCAN can choose the wrong magnetic order, or give one to a crystal that really has none."], "caution": "Some of these results are doubtful; see the notes after them.", "structure": {"cell": {"a": 4.822, "b": 10.27, "c": 5.906}, "sites": [["Ca", "2a", 0, 0, 0], ["Ca", "4d", 0, 0.3124, 0.2837], ["Fe", "4d", 0, 0.3846, 0.806], ["N", "2b", 0, 0.5, 0.0287], ["N", "2b", 0, 0.5, 0.5681], ["N", "4d", 0, 0.2211, 0.87]], "relaxed_in": "r²SCAN", "starting_structure": "a calculated one from the Materials Project"}, "values": {"electronic_permittivity": 5.75, "refractive_index": 2.4, "principal_refractive_indices": [2.133, 2.234, 2.774], "birefringence": 0.641, "reflectance_below_the_gap": 0.169, "electronic_polarisability_Å3_per_formula_unit": 21.4, "electronic_permittivity_tensor": [[4.55, 0, 0], [0, 7.69, 0], [0, 0, 4.99]], "born_charges_e": [{"site": "Ca1", "mean": 2.8, "tensor": [[2.93, 0, 0], [0, 3.49, 0], [0, 0, 1.98]]}, {"site": "Ca2", "mean": 2.35, "tensor": [[2.25, 0, 0], [0, 1.98, -0.42], [0, 0.11, 2.82]]}, {"site": "Fe", "mean": 0.84, "tensor": [[-1.13, 0, 0], [0, 2.94, -0.11], [0, -0.52, 0.71]]}, {"site": "N1", "mean": -1.8, "tensor": [[-0.54, 0, 0], [0, -2.54, 0], [0, 0, -2.31]]}, {"site": "N2", "mean": -2.02, "tensor": [[-1.2, 0, 0], [0, -2.13, 0], [0, 0, -2.71]]}, {"site": "N3", "mean": -2.68, "tensor": [[-1.71, 0, 0], [0, -4.33, 1.06], [0, 0.81, -2.0]]}]}, "ground_state": {"method": "r²SCAN", "program": "dft", "energy_above_hull_meV_per_atom": 88, "magnetic_order": "antiferromagnetic"}, "notes_on_the_results": {"notes": ["Where the gap without exact exchange is narrow or closed, as it is here, HSE06's electronic permittivity can be far off.", "The remaining notes are on the crystal's structure and ground state.", "Without a U, the gap in r²SCAN of a compound with moments on an open d shell can be several times too narrow."]}, "run_times": {"this_property": ["HSE06 single point (18 atoms, 30 k-points, spin-polarised): 71 s on 16 vCPUs (Intel Xeon).", "HSE06 DFPT permittivity and Born charges with their ground state (18 atoms, 30 k-points, further k-points of its own for the field's response, spin-polarised): 8.0 min on 32 vCPUs (Intel Xeon).", "Together these used 4.6 vCPU-hours."]}}